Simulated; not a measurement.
{"material": "amorphous SiO₂/largely crystalline HfO₂ with an oxide layer of 75% Al and 25% Ca", "family": "dipole layers between amorphous silica and largely crystalline hafnia", "design": {"dopant": "Ca", "codopant": "Al", "share": 75}, "added_cations_1e14_per_cm2": {"Al": 5.44, "Ca": 1.81}, "method": "Learned potentials made this structure. NEP89 quenched the two films, and PET-MAD relaxed them, and then, with every mass set to 25 u, melted the middle of the stack at 5000 K, held it at 3200 K for 4.5 ps, cooled it to 1400 K in 9 ps and then to 100 K, and relaxed it. r²SCAN at 500 eV (PAW, Γ point, dipole correction) then relaxed it for up to 12 steps, towards 0.12 eV/Å. Atoms tagged 0 stayed where the potentials put them, and those tagged 2 moved as one body. The undoped stacks' and crystalline oxides' values were calculated beforehand in the DFT code, with the same PAW files. A threshold shift is the vacuum step of a blank, which is the same stack with a layer of HfO₂, less this stack's.", "check_against_measurements": "This method missed its check: for six elements, differences between mean shifts were 0.32 V off, where 0.25 was allowed and predicting no change gives 0.44. That supports a large change's direction, and not its size. The other quantities are unchecked. Measured with Al alone, in other stacks: +40 mV for each 10¹⁴/cm² (Suarez-Segovia et al., IEEE Electron Device Letters), and +0.12 V for 0.56 nm of its oxide (Zheng et al., IEEE Transactions on Electron Devices, 2022). No measured shift was compared for Ca.", "limits": "There is no silicon channel, gate metal or fixed charge, and the layer was put at the interface by hand. The potentials have no explicit long-range electrostatics. PET-MAD's energies favour large dipoles more than r²SCAN's do, so it probably exaggerates differences between layers. The slab's free faces can set its gap. The melt's height is fixed by an assumed volume for each oxide, which the added thickness mostly repeats.", "note": "This is one small glass. Its step scatters from glass to glass by 0.6 to 1.2 V, depending on the layer, so only the mean of many is a prediction. A state's shares are as the DFT code divides it among the atoms, and another division would give other shares.", "zero_of_the_shifts": "The blank only adds HfO₂ to HfO₂, which should shift nothing, yet its vacuum step lies 0.26 ± 0.05 V from that of the stack with no layer, for an unknown cause. So the zero of these shifts is unsure by about that much, and those from the blank were mostly more negative than the measured ones. This layer's mean shift is negative from the blank and positive from the stack with no layer, so the calculation doesn't show which way it moves a threshold.", "threshold_shift_of_all_cells_V": {"mean": -0.211, "standard_error": 0.076, "cells": 126, "mean_from_the_stack_with_no_layer": 0.06}, "r2SCAN": {"vacuum_step_hafnia_less_silica_eV": -1.294, "slab_gap_eV": 4.304, "highest_filled_state_shares": {"O": 0.95, "Si": 0.0, "Hf": 0.05, "Al": 0.0, "Ca": 0.0}, "lowest_empty_state_shares": {"O": 0.49, "Si": 0.01, "Hf": 0.41, "Al": 0.05, "Ca": 0.04}, "threshold_shift_V": 0.296, "largest_force_left_eV_per_angstrom": 0.076, "dopants": {"Al": {"effective_coordination_number": 4.12, "oxygen_bond_angstrom": 1.795, "share_of_its_oxygens_on_Si": 0.26, "share_of_its_oxygens_on_Hf": 0.63}, "Ca": {"effective_coordination_number": 4.14, "oxygen_bond_angstrom": 2.314, "share_of_its_oxygens_on_Si": 0.22, "share_of_its_oxygens_on_Hf": 0.78}}, "Si_O_Si_bridges": 44, "oxygens_on_one_Si": 8, "O_O_bonds": 0}, "structure_from_the_learned_potentials": {"cell_angstrom": [10.5, 10.5, 29.0], "elements": "O O Si Si Si Si O Si O O O Si O O O O O O O O Si Si Si Si O O O O O O O Si O O O O O O Si O Si O O O Si Si Si Si O O Si Si Si O O O Si O O O O O O Si Si Si O O O O O O Hf O O O Hf O Hf O O Hf Hf O Hf O O O O Hf O Hf Hf O O O O O O O O O O O O O O O O Hf O O Hf Hf O Hf O O O O Hf Hf Hf O Hf Hf Hf Hf O O O O O O Hf O O O O Hf Hf O O Hf O Al O O O Ca Ca O Al O O Al Al O O O O Al Al", "tags": "0100001111100111010100100100001000100110110110111110111110110001001100001121112222212221222111221122212121111112122221121212122112112221121121211111111111111111111", "positions_angstrom": [[1.488, 1.186, 7.256], [3.527, 1.356, 10.233], [5.208, 3.607, 6.6], [2.001, 6.512, 8.821], [0.108, 1.765, 7.95], [2.524, 10.424, 7.03], [0.272, 3.801, 11.401], [8.065, 1.077, 12.254], [3.926, 2.945, 12.072], [3.561, 0.457, 12.855], [7.038, 2.332, 12.331], [10.142, 4.735, 8.25], [2.964, 9.984, 8.549], [9.585, 8.822, 10.959], [4.791, 9.634, 10.51], [6.994, 8.261, 10.849], [0.076, 7.246, 5.456], [8.896, 8.048, 15.716], [6.92, 10.474, 6.468], [5.752, 9.241, 13.071], [5.449, 0.636, 6.802], [6.545, 5.991, 6.741], [4.17, 4.238, 12.951], [3.738, 6.014, 6.465], [5.057, 3.62, 8.216], [6.606, 3.892, 10.297], [7.717, 6.801, 5.986], [5.443, 2.107, 6.123], [2.614, 6.814, 5.632], [1.752, 9.341, 6.098], [2.446, 6.979, 10.299], [5.653, 4.68, 9.279], [9.348, 0.839, 7.441], [1.266, 7.563, 7.824], [8.804, 7.6, 13.136], [9.539, 5.99, 7.43], [3.376, 6.123, 8.05], [3.587, 8.767, 14.721], [9.64, 4.917, 11.114], [9.103, 8.836, 6.571], [5.593, 8.698, 11.558], [0.193, 1.772, 9.585], [10.342, 3.314, 7.47], [9.576, 1.598, 12.053], [6.926, 3.875, 11.872], [9.23, 7.217, 6.385], [3.175, 1.561, 11.799], [8.764, 6.918, 14.576], [4.501, 5.306, 10.192], [9.19, 4.637, 9.569], [0.269, 2.203, 11.16], [4.172, 0.146, 9.427], [3.683, 6.318, 11.128], [8.339, 4.664, 12.073], [10.292, 6.36, 11.413], [0.86, 8.187, 13.155], [10.114, 7.803, 12.171], [7.96, 9.428, 8.665], [1.572, 1.669, 11.91], [7.725, 0.223, 10.931], [6.523, 4.466, 6.174], [3.907, 4.44, 6.037], [3.986, 0.092, 6.282], [8.131, 9.284, 10.3], [1.427, 7.761, 6.208], [8.323, 10.082, 7.239], [5.776, 4.58, 12.788], [3.217, 5.456, 12.411], [5.176, 6.732, 6.274], [1.083, 5.178, 8.861], [6.45, 5.825, 8.392], [5.37, 0.556, 8.422], [7.313, 1.413, 19.375], [2.009, 6.479, 15.338], [7.365, 4.306, 21.722], [9.118, 5.759, 19.879], [5.368, 9.444, 18.363], [1.114, 9.13, 16.057], [7.366, 8.087, 23.1], [0.37, 6.84, 21.519], [3.866, 4.312, 21.731], [5.616, 5.422, 22.005], [3.864, 8.09, 23.106], [8.873, 8.09, 18.658], [5.616, 0.178, 22.013], [0.366, 4.311, 21.731], [9.115, 1.541, 23.493], [6.211, 2.966, 19.197], [2.115, 1.546, 23.5], [3.865, 2.842, 23.124], [5.616, 1.543, 23.491], [9.76, 9.162, 17.029], [7.24, 6.98, 19.125], [3.586, 4.884, 18.63], [2.116, 9.238, 23.537], [2.116, 3.99, 23.544], [1.994, 6.312, 19.9], [9.004, 0.371, 16.36], [9.112, 3.986, 23.542], [0.368, 9.565, 21.721], [3.858, 1.592, 21.538], [0.7, 8.837, 18.582], [2.114, 6.795, 23.484], [4.001, 0.15, 17.325], [7.364, 1.588, 21.536], [1.021, 3.379, 18.905], [7.622, 5.135, 17.698], [4.742, 5.665, 16.411], [5.715, 5.58, 19.636], [9.636, 4.369, 18.492], [9.004, 2.591, 18.927], [3.854, 6.841, 21.52], [7.437, 1.122, 15.363], [0.368, 8.088, 23.105], [5.618, 9.234, 23.532], [2.116, 0.184, 22.018], [7.366, 9.561, 21.714], [0.845, 0.966, 17.492], [6.434, 8.026, 17.426], [3.864, 9.565, 21.721], [2.203, 9.974, 17.863], [0.365, 2.841, 23.125], [5.479, 4.274, 17.956], [9.117, 6.791, 23.473], [0.3, 1.451, 19.42], [9.116, 5.422, 22.005], [2.115, 5.428, 22.009], [3.909, 6.734, 19.462], [5.8, 0.168, 19.89], [5.619, 3.988, 23.543], [8.523, 2.689, 14.791], [1.989, 0.34, 19.746], [5.614, 6.794, 23.471], [0.367, 1.593, 21.538], [7.366, 2.839, 23.121], [0.235, 6.074, 17.748], [9.157, 0.317, 19.862], [9.114, 9.231, 23.53], [9.814, 3.976, 16.551], [7.933, 4.348, 15.735], [9.117, 0.178, 22.014], [5.368, 0.735, 15.109], [7.364, 6.834, 21.517], [0.208, 7.171, 19.463], [1.898, 4.228, 16.402], [1.895, 8.185, 14.668], [3.522, 8.375, 18.346], [5.648, 8.038, 19.81], [6.42, 3.043, 16.304], [5.573, 7.448, 15.342], [0.062, 2.005, 15.627], [4.676, 7.394, 11.74], [3.248, 5.173, 15.625], [9.847, 5.745, 14.874], [7.365, 6.084, 14.817], [5.002, 1.504, 16.723], [2.522, 3.668, 17.976], [6.538, 0.665, 17.471], [3.986, 2.793, 17.396], [3.745, 4.022, 14.457], [7.951, 0.291, 13.657], [0.62, 5.502, 16.098], [4.503, 10.098, 13.972]]}, "structure_after_r2SCAN": {"cell_angstrom": [10.5, 10.5, 29.0], "elements": "O O Si Si Si Si O Si O O O Si O O O O O O O O Si Si Si Si O O O O O O O Si O O O O O O Si O Si O O O Si Si Si Si O O Si Si Si O O O Si O O O O O O Si Si Si O O O O O O Hf O O O Hf O Hf O O Hf Hf O Hf O O O O Hf O Hf Hf O O O O O O O O O O O O O O O O Hf O O Hf Hf O Hf O O O O Hf Hf Hf O Hf Hf Hf Hf O O O O O O Hf O O O O Hf Hf O O Hf O Al O O O Ca Ca O Al O O Al Al O O O O Al Al", "tags": "0100001111100111010100100100001000100110110110111110111110110001001100001121112222212221222111221122212121111112122221121212122112112221121121211111111111111111111", "positions_angstrom": [[1.488, 1.186, 7.256], [3.536, 1.392, 10.192], [5.208, 3.607, 6.6], [2.001, 6.512, 8.821], [0.108, 1.765, 7.95], [2.524, 10.424, 7.03], [0.206, 3.823, 11.422], [8.001, 1.092, 12.23], [3.861, 2.948, 12.096], [3.448, 0.427, 12.744], [6.965, 2.337, 12.294], [10.142, 4.735, 8.25], [2.964, 9.984, 8.549], [9.553, 8.861, 10.89], [4.764, 9.634, 10.515], [6.959, 8.281, 10.853], [0.076, 7.246, 5.456], [8.709, 8.166, 15.591], [6.92, 10.474, 6.468], [5.659, 9.248, 13.088], [5.449, 0.636, 6.802], [6.545, 5.991, 6.741], [4.11, 4.249, 12.961], [3.738, 6.014, 6.465], [5.057, 3.62, 8.216], [6.6, 3.893, 10.291], [7.717, 6.801, 5.986], [5.443, 2.107, 6.123], [2.614, 6.814, 5.632], [1.752, 9.341, 6.098], [2.44, 6.987, 10.295], [5.653, 4.68, 9.279], [9.348, 0.839, 7.441], [1.266, 7.563, 7.824], [8.687, 7.674, 13.021], [9.539, 5.99, 7.43], [3.376, 6.123, 8.05], [3.421, 8.835, 14.66], [9.583, 4.943, 11.109], [9.103, 8.836, 6.571], [5.558, 8.7, 11.567], [0.141, 1.788, 9.578], [10.342, 3.314, 7.47], [9.517, 1.616, 12.045], [6.879, 3.887, 11.869], [9.23, 7.217, 6.385], [3.114, 1.586, 11.737], [8.566, 7.027, 14.469], [4.495, 5.303, 10.191], [9.172, 4.644, 9.558], [0.199, 2.23, 11.142], [4.172, 0.146, 9.427], [3.672, 6.316, 11.118], [8.28, 4.693, 12.07], [10.227, 6.391, 11.384], [0.753, 8.265, 13.09], [10.032, 7.848, 12.111], [7.96, 9.428, 8.665], [1.519, 1.699, 11.843], [7.667, 0.244, 10.904], [6.523, 4.466, 6.174], [3.907, 4.44, 6.037], [3.986, 0.092, 6.282], [8.086, 9.304, 10.286], [1.427, 7.761, 6.208], [8.323, 10.082, 7.239], [5.724, 4.564, 12.797], [3.176, 5.462, 12.391], [5.176, 6.732, 6.274], [1.083, 5.178, 8.861], [6.45, 5.825, 8.392], [5.37, 0.556, 8.422], [7.072, 1.531, 19.233], [1.792, 6.566, 15.236], [7.111, 4.447, 21.569], [8.87, 5.892, 19.733], [5.128, 9.572, 18.22], [0.919, 9.25, 15.94], [7.112, 8.228, 22.948], [0.116, 6.981, 21.366], [3.611, 4.453, 21.578], [5.362, 5.564, 21.852], [3.61, 8.231, 22.954], [8.646, 8.208, 18.516], [5.362, 0.32, 21.86], [0.112, 4.452, 21.578], [8.861, 1.682, 23.341], [5.993, 3.096, 19.069], [1.86, 1.687, 23.348], [3.611, 2.983, 22.972], [5.362, 1.684, 23.338], [9.545, 9.285, 16.918], [7.005, 7.11, 18.97], [3.354, 4.97, 18.531], [1.862, 9.379, 23.385], [1.861, 4.132, 23.391], [1.756, 6.432, 19.749], [8.778, 0.498, 16.287], [8.858, 4.127, 23.39], [0.114, 9.706, 21.568], [3.604, 1.734, 21.385], [0.482, 8.946, 18.447], [1.86, 6.937, 23.332], [3.767, 0.284, 17.165], [7.11, 1.729, 21.383], [0.78, 3.494, 18.778], [7.399, 5.252, 17.548], [4.501, 5.828, 16.346], [5.483, 5.715, 19.485], [9.393, 4.488, 18.361], [8.759, 2.726, 18.833], [3.599, 6.982, 21.368], [7.232, 1.239, 15.27], [0.113, 8.229, 22.953], [5.364, 9.375, 23.38], [1.862, 0.325, 21.866], [7.112, 9.702, 21.562], [0.612, 1.077, 17.356], [6.224, 8.176, 17.283], [3.61, 9.706, 21.568], [1.982, 10.096, 17.739], [0.111, 2.982, 22.973], [5.249, 4.385, 17.83], [8.863, 6.932, 23.32], [0.05, 1.574, 19.27], [8.861, 5.563, 21.852], [1.861, 5.569, 21.857], [3.668, 6.852, 19.307], [5.553, 0.298, 19.746], [5.364, 4.129, 23.391], [8.314, 2.796, 14.68], [1.741, 0.465, 19.612], [5.36, 6.935, 23.319], [0.113, 1.734, 21.386], [7.111, 2.98, 22.969], [-0.002, 6.184, 17.608], [8.91, 0.432, 19.707], [8.86, 9.372, 23.378], [9.599, 4.056, 16.435], [7.73, 4.471, 15.603], [8.863, 0.319, 21.861], [5.176, 0.842, 14.98], [7.11, 6.976, 21.364], [-0.026, 7.288, 19.315], [1.689, 4.328, 16.293], [1.725, 8.28, 14.611], [3.285, 8.508, 18.216], [5.41, 8.165, 19.658], [6.198, 3.162, 16.172], [5.383, 7.547, 15.225], [-0.146, 2.092, 15.487], [4.665, 7.381, 11.744], [3.041, 5.28, 15.539], [9.612, 5.825, 14.783], [7.157, 6.218, 14.689], [4.785, 1.634, 16.582], [2.294, 3.758, 17.869], [6.308, 0.796, 17.339], [3.768, 2.907, 17.268], [3.661, 4.082, 14.464], [7.854, 0.322, 13.631], [0.402, 5.579, 15.983], [4.366, 10.135, 13.909]]}, "run_times": ["melt and quench of 2 cells with the learned potential PET-MAD, 64 runs (163 atoms): 1,989 to 5,285 s each on 4 vCPUs (AMD EPYC, Intel Xeon).", "r²SCAN relaxation, 127 runs (163 atoms): 100 to 832 s each on 16 vCPUs (AMD EPYC, Intel Xeon).", "HSE06 single point, 4 runs (163 atoms): 403 to 799 s each on 16 vCPUs (AMD EPYC, Intel Xeon)."]}